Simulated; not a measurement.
{"formula": "KLiSeO3·2H2O", "space_group": "P1", "property": "relaxed structure and formation energy", "method": {"name": "r²SCAN", "program": "dft", "known_error": "On oxides and halides in our tests, it missed measured formation enthalpies by 0.07 eV per atom and volumes by 1% on average. Its competing phases and elements may have used any of our builds. Put on one zero, their energies agreed within 0.13 meV per atom in nine of ten, but about one magnetic run in fifty ended in another state."}, "notes": ["A learned potential took the relaxation's first steps, and DFT finished it. No distortion of lower symmetry was looked for, except any that an order of spins or orbitals brings, so the crystal may be unstable against one.", "The hull is built from a list of measured and predicted phases of these elements, in the same method. Most of those were relaxed by a learned potential and then loosely by DFT, which in a few left the potential's cell as it was.", "The formation energy leaves out zero-point energy, which matters with so much hydrogen.", "A label such as H1 counts that element's sites, in the structure's order.", "Our list of phases has no other structure of this formula, so none was compared.", "The gap in r²SCAN is typically 20 to 30% too narrow, by our tests."], "structure": {"cell": {"a": 4.567, "b": 5.741, "c": 6.188, "alpha": 68.04, "beta": 75.42, "gamma": 87.83}, "sites": [["K", "1a", 0, 0, 0], ["Li", "1a", 0.3081, 0.2144, 0.4127], ["H", "1a", 0.3908, 0.4469, -0.001], ["H", "1a", 0.6971, 0.2565, 0.6146], ["H", "1a", 0.7358, 0.4513, 0.0047], ["H", "1a", 0.7281, 0.004, 0.5885], ["Se", "1a", 0.2302, 0.6504, 0.5754], ["O", "1a", 0.0413, 0.4329, 0.5294], ["O", "1a", 0.0635, 0.922, 0.454], ["O", "1a", 0.0977, 0.5788, 0.8779], ["O", "1a", 0.5399, 0.3514, 0.0843], ["O", "1a", 0.5701, 0.1072, 0.6443]], "relaxed_in": "r²SCAN", "before_relaxation": {"source": "a calculated one from the Alexandria database", "space_group": "P1", "cell": {"a": 4.595, "b": 5.861, "c": 6.353, "alpha": 68.49, "beta": 75.57, "gamma": 87.99}, "sites": [["K", "1a", 0, 0, 0], ["Li", "1a", 0.2947, 0.2112, 0.4131], ["H", "1a", 0.3576, 0.451, 0.0016], ["H", "1a", 0.6908, 0.2531, 0.6117], ["H", "1a", 0.7068, 0.4532, 0.0042], ["H", "1a", 0.7208, 0.0027, 0.5831], ["Se", "1a", 0.2069, 0.6453, 0.5831], ["O", "1a", 0.0226, 0.4258, 0.536], ["O", "1a", 0.046, 0.9155, 0.4531], ["O", "1a", 0.0652, 0.581, 0.8806], ["O", "1a", 0.5083, 0.3564, 0.0844], ["O", "1a", 0.5621, 0.1063, 0.6373]]}}, "values": {"formation_energy_eV_per_atom": -1.341, "energy_above_hull_meV_per_atom": 7, "cohesive_energy_eV_per_atom": 3.72, "band_gap_eV": 5.1, "gap_is_direct": false, "least_direct_gap_eV": 5.44, "density_g_per_cm3": 2.39, "volume_Å3_per_atom": 12.11, "magnetic_order": "none", "dimensions_of_bonding": 3, "is_polar": true, "nearest_neighbours_Å": {"H–O": 0.99, "Se–O": 1.69, "Li–O": 1.91, "K–O": 2.76}, "neighbours": {"K": "7 O at 2.76 to 3.19 Å [2 more O at 3.50 to 3.51 Å]", "Li": "4 O at 1.91 to 2.00 Å [LiO₄ tetrahedron, angles 102 to 117°]", "H1, H3 and H4": "1 O at 0.99 Å, facing 1 O at 1.69 to 1.71 Å (O–H···O 161 to 172°)", "H2": "1 O at 0.99 Å, facing 1 O at 1.75 Å (O–H···O 155°)", "Se": "3 O (1 at 1.69, 1 at 1.70 and 1 at 1.71 Å) [SeO₃ trigonal pyramid]", "O1": "1 Se at 1.69 Å, 1 Li at 1.92 Å and 1 K at 3.01 Å", "O2": "1 H at 1.69 Å (bonded to another atom), 1 Se at 1.70 Å, 1 Li at 1.95 Å and 1 K at 2.76 Å", "O3": "2 H at 1.70 and 1.71 Å (bonded to other atoms), 1 Se at 1.71 Å and 2 K at 2.78 and 3.14 Å", "O4": "2 H at 0.99 Å (107° apart), 1 Li at 1.91 Å and 1 K at 2.94 Å", "O5": "2 H at 0.99 Å (100° apart), 1 Li at 2.00 Å and 2 K at 2.87 and 3.19 Å"}, "shortest_distances_of_other_pairs_Å": {"K–Li": 3.3}, "lowest_mixture_of_other_formulas": [{"formula": "H2O", "space_group": "Cmc2_1", "share_of_atoms": 0.5, "formation_energy_eV_per_atom": -1.045, "structure_is_from": "the Materials Project"}, {"formula": "K2SeO3", "space_group": "P-3", "share_of_atoms": 0.25, "formation_energy_eV_per_atom": -1.605, "structure_is_by_analogy": true}, {"formula": "Li2SeO3", "space_group": "C2/c", "share_of_atoms": 0.25, "formation_energy_eV_per_atom": -1.698, "structure_is_by_analogy": true}], "energy_above_that_mixture_meV_per_atom": 7}, "notes_on_the_results": {"notes": ["Through its 4 O, Li shares corners with 2 Se. Through its 3 O, Se shares corners with 2 Li. That count leaves out K.", "The formation energy is relative to bcc K, bcc Li, H₂ molecules, trigonal Se and O₂ molecules.", "No moments survive from a start with parallel spins.", "The band gap is indirect, from the zone-boundary point k = (0.5, 0, 0.5) to the zone-boundary point k = (0, 0.5, 0.5). The least direct gap lies at a point near k = (0.43, 0.02, 0.6). Here k is in the reciprocal axes of the conventional cell."]}, "run_times": {"relaxation_and_ground_state": ["The learned potential PET-MAD, first guess at the structure, which DFT may not use (12 atoms): 16 s on 4 vCPUs (AMD EPYC).", "r²SCAN single point (12 atoms, 60 k-points, spin-polarised): 20 s on 4 vCPUs (Intel Xeon).", "r²SCAN single point (12 atoms, 280 k-points): 5 s on 16 vCPUs (AMD EPYC).", "r²SCAN relaxation (12 atoms, 60 k-points, 8 steps): 17 s on 16 vCPUs (Intel Xeon).", "r²SCAN single point with band energies, 2 runs (12 atoms, 80 k-points): 5 s (bands at 239 k-points) and 11 s (bands at 83 k-points) on 16 vCPUs.", "r²SCAN single point with band energies (12 atoms, 80 k-points, bands at 15 k-points): 14 s on 4 vCPUs (Intel Xeon).", "Together these used 13 vCPU-minutes."]}}